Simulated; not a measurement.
{"formula": "Sr2ZnTiS5", "space_group": "Cmc2_1", "property": "point defect", "of": {"defect": "Ti vacancy"}, "method": {"name": "HSE06 supercell at one k-point, with the atoms held where r²SCAN left them after a search in PBEsol, and corrected for its size", "program": "VASP 6.6.1, with our DFT code for the band gap and the permittivities, and pydefect 0.10.1 for the correction"}, "notes": ["Charges from +2 to −4 were calculated, in a supercell of 54 atoms whose images lie 10.3 Å apart. There, at one mean-value k-point, away from Γ, VASP relaxed 59 defect structures with PBEsol, and then, with r²SCAN, the best at each charge that the defect held. A relaxation stops, often at its first step in the second functional, once it is predicted to gain under 4 meV more in the first or 8 meV in the second, and that gain is counted. One that runs out of steps may have up to 50 meV left. The size correction (after Kumagai and Oba) uses a static permittivity taken as 17 to over 200 by axis. In our DFT code's perturbation theory with r²SCAN a polar vibration is imaginary, at 140i cm⁻¹, so the crystal has no static permittivity of its own, and that vibration is taken as real and very soft.", "VASP then ran HSE06 on six of the defect's structures and on the perfect cell, with the atoms held. Those are the states that were stable in r²SCAN or might become so, and the hybrid hasn't tested any other charge. The valence-band top is the perfect cell's highest level, moved by r²SCAN's step from its k-point to the true top, and the gap of 1.3 eV is HSE06's by our DFT code."], "caution": "Some of these results are doubtful; see the notes after them.", "structure": {"cell": {"a": 3.819, "b": 17.134, "c": 12.116}, "sites": [["Sr", "4a", 0, 0.1098, 0], ["Sr", "4a", 0, 0.1277, 0.38], ["Zn", "4a", 0, 0.4404, 0.2387], ["Ti", "4a", 0, 0.2139, 0.6689], ["S", "4a", 0, 0.0677, 0.6341], ["S", "4a", 0, 0.2829, 0.0357], ["S", "4a", 0, 0.3015, 0.3066], ["S", "4a", 0, 0.3501, 0.6837], ["S", "4a", 0, 0.4998, 0.4037]], "relaxed_in": "r²SCAN", "starting_structure": "a calculated one from the Alexandria database"}, "values": {"host_band_gap_eV": 1.28, "stable_charges": null, "transition_levels": [{"charges": "+2/0", "above_valence_band_eV": null, "below_conduction_band_eV": null}, {"charges": "0/-2", "above_valence_band_eV": null, "below_conduction_band_eV": null}, {"charges": "-2/-4", "above_valence_band_eV": 1.13, "below_conduction_band_eV": 0.15}]}, "ground_state": {"method": "r²SCAN", "program": "our DFT code", "energy_above_hull_meV_per_atom": 50, "magnetic_order": "none"}, "notes_on_the_results": {"notes": ["By its imaginary polar vibration the perfect crystal would distort at 0 K, and these numbers are for the undistorted form.", "As the Fermi level rises through the gap, the defect's charge seems to go from +2 to 0, then −2, then −4. (+2/0) isn't settled, and came out 0.66 eV above the valence-band top and 0.62 eV below the conduction-band bottom. It takes more than one electron at once (negative U), and there the charge +1 lies 0.36 eV higher. (0/−2) isn't settled: at a charge of −1, its hole might trap itself in so polar a crystal, and no distortion that would trap it was calculated. Whatever that state's energy, the charges 0 and −2 cross 0.78 eV above the valence-band top and 0.49 eV below the conduction-band bottom. The charge of 0 may not be stable at all, since the state at a charge of −1 may lie lower. (−2/−4) lies 1.13 eV above the valence-band top and 0.15 eV below the conduction-band bottom. It takes more than one electron at once (negative U), and there the charge −3 lies 0.75 eV higher.", "Counting from the valence-band top, the study from r²SCAN's energies, in the same gap, has (+2/0) at 0.55 eV; (0/−2) unsettled at 0.70 eV; (−2/−4) at 0.97 eV.", "At a charge of −4, its 6 nearest S (at first 2.34 to 2.55 Å away) move about 0.3 Å outwards. At a charge of −2, one S atom nearby moves 1.0 Å towards the site, and then has 1 S at 2.07 Å, 1 Zn at 2.45 Å and 1 Ti at 2.48 Å. At a charge of 0, one S atom nearby moves 2.0 Å, into the empty site, and then has 2 S at 2.09 Å. At a charge of +2, one S atom nearby moves 2.8 Å, into the empty site, and then has 3 S at 2.02 to 2.13 Å.", "At a charge of −2 or above, the vacancy's holes can bond the anions around it in many ways. So further starting structures brought those anions together, or moved one towards the empty site. The most promising new structures, if any, were also relaxed in r²SCAN, and count where it finds them clearly lower. A still lower one isn't ruled out. That near the conduction-band bottom, and at so high a charge, (−2/−4) may not lie in the gap at all, given the error of the correction for the cell's size.", "At a charge of +2 it has in effect become S on Ti's site beside a vacancy of S. No barrier to that change was calculated, so a plain vacancy may persist, with other levels. Only the nearest neighbours are listed, so longer bonds may be left out.", "The remaining notes are on the crystal's structure and ground state.", "At its size, the gap in r²SCAN is typically 20 to 40% too narrow, by our tests, and can be under half the real one."], "on_the_method": {"known_error": "This sort of defect wasn't checked systematically, but donors' levels deeper than 0.1 eV were 0.3 eV from measured ones on average, and anion vacancies' 0.5 eV."}}, "run_times": {"this_property": ["Our DFT code, r²SCAN single point (18 atoms, 24 k-points): 17 s on 4 vCPUs (Intel Xeon).", "Our DFT code, HSE06 single point with band energies (18 atoms, 81 k-points, bands at 1 k-point): 3.7 min on 32 vCPUs (Intel Xeon).", "Our DFT code, r²SCAN single point with band energies (18 atoms, 81 k-points, bands at 4 k-points): 31 s on 4 vCPUs (Intel Xeon).", "Our DFT code, r²SCAN DFPT Γ-point phonons, permittivity and Born charges with their ground state (18 atoms, 120 k-points, 675-point k-mesh for the density and further k-points of its own for the field's response): 11 min on 16 vCPUs (Intel Xeon).", "pydefect, finite-size charge corrections, 67 runs: 2 to 13 s each on 4 vCPUs, summing to 4.5 min.", "Its runs, timed or not, include those on the perfect crystal, and the semilocal search for the defect's structures."]}}